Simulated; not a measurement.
{"formula": "HgCd2Te3", "space_group": "Cmc2_1", "property": "spin–orbit splittings at the band edges", "method": {"name": "r²SCAN with spin–orbit coupling", "program": "dft", "known_error": "In our tests on 11 semiconductors with no atom heavier than tellurium, r²SCAN's split-off energies were typically 5% under the measured ones (in Carrier and Wei, arXiv:cond-mat/0403409), while its gaps are usually too narrow, and its spin splittings have had only one test against measurement (Sakano et al., arXiv:1205.3005)."}, "notes": ["The bands, and so the gap, were made self-consistent with spin–orbit coupling, with no atom moved.", "The remaining notes are on the crystal's structure and ground state.", "The ground state's two gaps alone don't show whether spin–orbit coupling has inverted the bands.", "Without spin–orbit coupling, a narrow gap in r²SCAN+rVV10 of a compound of Sb, Te, Hg or Tl can be too wide as well as too narrow.", "With spin–orbit coupling a gap in r²SCAN+rVV10 is usually too narrow, unless the bands are inverted, so it needn't be nearer the real one than the gap without."], "caution": "Some of these results are doubtful; see the notes after them.", "values": {"r²SCAN_gap_without_the_coupling_eV": 0.7, "r²SCAN_gap_with_the_coupling_eV": 0.44, "valence_top_at": "Γ", "conduction_bottom_at": "Γ", "valence_spin_splitting_meV": 0, "valence_spin_splitting_coefficient_α_eV_Å": "under 0.05", "conduction_spin_splitting_meV": 0, "conduction_spin_splitting_coefficient_α_eV_Å": 0.36}, "structure": {"cell": {"a": 13.802, "b": 7.971, "c": 7.563}, "sites": [["Hg", "4a", 0, 0.1668, 0], ["Cd", "8b", 0.1669, 0.3333, 0.4988], ["Te", "4a", 0, 0.167, 0.374], ["Te", "8b", 0.1669, 0.3338, 0.8723]], "relaxed_in": "r²SCAN+rVV10", "starting_structure": "a calculated one from the Open Quantum Materials Database"}, "ground_state": {"method": "r²SCAN+rVV10", "program": "dft", "energy_above_hull_meV_per_atom": 8, "magnetic_order": "none"}, "notes_on_the_results": {"notes": ["In so narrow a gap the coupling may have inverted the bands, which this calculation doesn't check.", "r²SCAN's gap with the coupling, 0.44 eV, is well under HSE06's with spin–orbit coupling, 0.76, which can make the spin splittings many times too large.", "Without the coupling, the valence edge at Γ has three levels within 88 meV. With it, the second pair of levels there lies 58 meV lower than the first, and the third 838 meV lower. The closest fit to one threefold level has a split-off energy of 806 meV. That doesn't count as a value, since without the coupling another level lies 806 meV lower, and the coupling here may be strong enough to mingle the two.", "Without the coupling, the conduction edge isn't a threefold level that lies clear of the other bands, so it gets no split-off energy.", "Spins at the valence edge: the band's two branches lie within 1 meV of each other. Near Γ they have no splitting that is linear in k, or one with a coefficient under 0.05 eV Å. The fit gives about 0.009, which is too small to be resolved here.", "Spins at the conduction edge: the band's two branches lie within 1 meV of each other. Near Γ they part by 2αk, with a linear coefficient α of 0.36 eV Å across [0 0 1] and next to nothing along it. The spins circle round the point at right angles to k, in Rashba's pattern. Their component along any one axis makes up at most 52% of their squared length, with each direction of k weighted by its splitting squared. Rashba's pattern makes up 100% of the spins' squared length, with the same weights."]}, "run_times": {"this_property": ["r²SCAN single point, 2 runs (12 atoms): 16 s (3×3×3 k-mesh) and 32 s (90 k-points) on 4 vCPUs (AMD EPYC).", "r²SCAN single point with band energies (12 atoms, 60 k-points, bands at 70 k-points): 29 s on 16 vCPUs (AMD EPYC).", "r²SCAN single point with band energies (12 atoms, 60 k-points, bands at 4 k-points): 26 s on 4 vCPUs (AMD EPYC).", "r²SCAN+SOC single point with band energies (12 atoms, 36 k-points, with a search for the band edges over many further k-points): 1.9 min on 16 vCPUs (AMD EPYC).", "Together these used 43 vCPU-minutes."]}}